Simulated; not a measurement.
{"formula": "Fr2TcCl6", "space_group": "Fm-3m", "property": "electric field gradients and quadrupole couplings", "method": {"name": "r²SCAN+rVV10", "program": "dft", "known_error": "In our tests on 74 crystals, none a known magnet or with a U, 83 quadrupole couplings lay typically 10% from the measured ones, but small ones can be far off, and in four salts with nearly degenerate d orbitals Fe's Mössbauer splittings were mostly 1.6 to 3 times too large."}, "notes": ["The gradients are for atoms at rest. Vzz is the tensor's principal value of largest size. A coupling is the size of eQVzz/h, for the isotope's tabulated quadrupole moment Q (Stone, IAEA, INDC(NDS)-0833, 2021).", "We haven't compared a gradient at Fr with measurement, so the known error doesn't cover it.", "The gradients are those of the magnetic state, whose order, uneven filling of the orbitals or slight distortion can give a site a gradient or an asymmetry that the structure's symmetry forbids. Where it makes a site's atoms differ, the largest is given. An NQR line leaves out the hyperfine field of that order, which would split it.", "The values leave out spin–orbit coupling.", "The remaining notes are on the crystal's structure and ground state.", "Nearly all the compounds of Fr from which the hull is built are copies of like elements' compounds, so a missing competing phase is likelier than usual.", "Without a U, the gap in r²SCAN+rVV10 of a compound with moments on an open d shell can be several times too narrow.", "r²SCAN+rVV10 can choose the wrong magnetic order, or give one to a crystal that really has none."], "values": {"sites": {"Fr": {"Vzz_1e21_V_per_m2": 0.086, "asymmetry": 0.0}, "Tc": {"Vzz_1e21_V_per_m2": 0.0}, "Cl": {"Vzz_1e21_V_per_m2": 14.7, "asymmetry": 0.0, "Vzz_axis": "along ⟨100⟩ (towards a neighbouring Tc)", "isotope": "35Cl", "quadrupole_coupling_size_MHz": 29.0, "highest_NQR_line_MHz": 14.5}}}, "structure": {"cell": {"a": 10.322}, "sites": [["Fr", "8c", 0.25, 0.25, 0.25], ["Tc", "4a", 0, 0, 0], ["Cl", "24e", 0.2296, 0, 0]], "relaxed_in": "r²SCAN+rVV10", "starting_structure": "a guess, made by putting other elements into another crystal's structure, with its cell estimated from like compounds, by learned potentials and a fit to DFT's volumes"}, "ground_state": {"method": "r²SCAN+rVV10", "program": "dft", "energy_above_hull_meV_per_atom": 0, "magnetic_order": "antiferromagnetic"}, "notes_on_the_results": {"notes": ["Among the atoms of Cl, Vzz lies along 3 different directions.", "By Löwdin's projections, Cl's p orbital along the axis of Vzz holds 1.66 electrons, and the two across it 1.92 each on average. These counts move charge from anions to cations, so they compare only between sites with like neighbours, and to about 0.03 electron. In our tests such counts followed large changes of a gradient, but not always those of about 10%."]}, "run_times": {"this_property": ["r²SCAN+rVV10 single point with electric field gradients (18 atoms, 108 k-points, spin-polarised): 40 s on 16 vCPUs (Intel Xeon).", "r²SCAN+rVV10 single point (18 atoms, 108 k-points, spin-polarised): 52 s on 16 vCPUs (Intel Xeon).", "Together these used 25 vCPU-minutes."]}}